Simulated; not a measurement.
{"formula": "C24H18Cl2N4O2", "space_group": "P-1", "property": "band gap", "method": {"name": "HSE06, without phonons or spin–orbit coupling, but for the values that name the coupling", "program": "dft", "known_error": ""}, "notes": ["Coordinates of k are in the reciprocal axes of the conventional cell."], "structure": {"cell": {"a": 7.479, "b": 7.865, "c": 8.974, "alpha": 80.62, "beta": 78.4, "gamma": 75.11}, "sites": [["C", "2i", 0.0224, 0.0524, 0.1375], ["C", "2i", 0.031, 0.7335, 0.6945], ["C", "2i", 0.0786, 0.8231, 0.9638], ["C", "2i", 0.1042, 0.8711, 0.1038], ["C", "2i", 0.1313, 0.6054, 0.7886], ["C", "2i", 0.1558, 0.6478, 0.9286], ["C", "2i", 0.253, 0.5249, 0.0389], ["C", "2i", 0.2661, 0.5889, 0.1755], ["C", "2i", 0.3343, 0.3464, 0.0187], ["C", "2i", 0.3564, 0.4718, 0.2882], ["C", "2i", 0.422, 0.2344, 0.1313], ["C", "2i", 0.4322, 0.2967, 0.2665], ["H", "2i", 0.0051, 0.7103, 0.5859], ["H", "2i", 0.131, 0.0131, 0.3419], ["H", "2i", 0.1887, 0.4739, 0.7532], ["H", "2i", 0.279, 0.0131, 0.5301], ["H", "2i", 0.3282, 0.2956, 0.9148], ["H", "2i", 0.364, 0.5235, 0.3911], ["H", "2i", 0.3939, 0.8889, 0.4079], ["H", "2i", 0.4843, 0.0959, 0.1172], ["H", "2i", 0.5012, 0.2065, 0.3534], ["O", "2i", 0.2663, 0.9307, 0.4631], ["N", "2i", 0.0444, 0.1015, 0.2669], ["N", "2i", 0.1941, 0.7605, 0.2038], ["Cl", "2i", 0.3109, 0.1722, 0.6819]], "relaxed_in": "r²SCAN+rVV10", "starting_structure": "a measured one from the Crystallography Open Database"}, "values": {"band_gap_eV": 1.97, "gap_type": "direct", "valence_top_at": "zone-boundary point k = (0, 0.5, 0.5)", "conduction_bottom_at": "zone-boundary point k = (0, 0.5, 0.5)", "least_direct_gap_eV": 1.97, "band_gap_with_spin_orbit_eV": 1.97}, "ground_state": {"method": "r²SCAN+rVV10", "program": "dft", "energy_above_hull_meV_per_atom": 190, "band_gap_eV": 1.48, "magnetic_order": "none"}, "notes_on_the_results": {"notes": ["Spin–orbit coupling doesn't change the gap in r²SCAN on this structure, and so is taken not to change HSE06's."]}, "run_times": {"this_property": ["HSE06 single point with band energies (50 atoms, 36 k-points, bands at 6 k-points): 46 s on 32 vCPUs (Intel Xeon).", "r²SCAN single point, 2 runs (50 atoms): 12 s (3×3×3 k-mesh) and 25 s (80 k-points) on 16 vCPUs (Intel Xeon).", "r²SCAN single point with band energies, 3 runs (50 atoms, 3×3×3 k-mesh): from 12 s (bands at 15 k-points) to 18 s (bands at 92 k-points) on 16 vCPUs (Intel Xeon), summing to 46 s.", "r²SCAN+SOC single point with band energies (50 atoms, 3×3×3 k-mesh, with a search for the band edges over many further k-points): 34 s on 16 vCPUs (Intel Xeon).", "Together these used 56 vCPU-minutes.", "Of these, the runs added for a study of the band edges with spin–orbit coupling (methods run: r²SCAN, r²SCAN+SOC) used 31 vCPU-minutes.", "A calculation may also rest on runs that weren't added for it."]}}